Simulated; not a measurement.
{"formula": "Sr3ScP3", "space_group": "P2_1/c", "property": "point defect", "of": {"defect": "Tb on Sr's site", "site": ["Sr", "4e", 0.3125, 0.7356, 0.79]}, "method": {"name": "HSE06 supercell at one k-point, with the atoms held where r²SCAN+rVV10 left them after a search in PBEsol, and corrected for its size, with the 4f electrons of Tb held in the core, as many as Tb³⁺ has", "program": "VASP 6.6.1, with our DFT code for the band gap and the permittivities, and pydefect 0.10.1 for the correction", "known_error": "This sort of defect wasn't checked systematically, but donors' levels deeper than 0.1 eV were 0.3 eV from measured ones on average, and anion vacancies' 0.5 eV; any level at which the 4f shell of Tb gains or loses an electron is missing, and so is any charge that needs one."}, "notes": ["Only the nearest neighbours are listed, so longer bonds may be left out.", "The remaining notes are on the crystal's structure and ground state.", "The gap in r²SCAN+rVV10 is typically 20 to 30% too narrow, by our tests."], "caution": "Some of these results are doubtful; see the notes after them.", "values": {"host_band_gap_eV": 2.35, "stable_charges": [1, 0], "further_charges_may_be_stable": true, "transition_levels": [{"charges": "+1/0", "above_valence_band_eV": 2.0, "below_conduction_band_eV": 0.34}]}, "structure": {"cell": {"a": 8.717, "b": 7.664, "c": 12.157, "beta": 96.72}, "sites": [["Sr", "4e", 0.0901, 0.1666, 0.1269], ["Sr", "4e", 0.3125, 0.7356, 0.79], ["Sr", "4e", 0.4008, 0.2336, 0.9201], ["Sc", "4e", 0.1716, 0.5882, 0.0486], ["P", "4e", 0.0842, 0.0584, 0.3644], ["P", "4e", 0.2584, 0.6068, 0.5131], ["P", "4e", 0.3805, 0.0766, 0.6636]], "relaxed_in": "r²SCAN+rVV10", "starting_structure": "a calculated one from the Alexandria database"}, "ground_state": {"method": "r²SCAN+rVV10", "program": "our DFT code", "energy_above_hull_meV_per_atom": 33, "magnetic_order": "none"}, "notes_on_the_results": {"notes": ["Charges from +1 to −1 were calculated, in a supercell of 56 atoms whose images lie 11.6 Å apart. There, at one mean-value k-point, away from Γ, VASP relaxed twelve defect structures with PBEsol, and then, with r²SCAN+rVV10, the best at each charge that the defect held. A relaxation stops, often at its first step in the second functional, once it is predicted to gain under 4 meV more in the first or 8 meV in the second, and that gain is counted. One that runs out of steps may have up to 50 meV left. The size correction (after Kumagai and Oba) uses a static permittivity of 13.9 to 14.9 by axis. Of three sites it is on the one that is lowest at a charge of +1, by 0.18 and 0.23 eV in PBEsol. Its other charges were started only there, and on another site its levels may differ.", "VASP then ran HSE06 on four of the defect's structures and on the perfect cell, with the atoms held. Those are the states that were stable in r²SCAN or might become so, and the hybrid hasn't tested any other charge. The valence-band top is the perfect cell's highest level, moved by r²SCAN's step from its k-point to the true top, and the gap of 2.3 eV is HSE06's by our DFT code.", "As the Fermi level rises through the gap, the defect's charge goes from +1 to 0. (+1/0) lies 2.00 eV above the valence-band top and 0.34 eV below the conduction-band bottom. No negative state was found to be stable in the gap (but no starting structure put a second electron into the first one's distortion).", "Counting from the valence-band top, the study from r²SCAN+rVV10's energies, in the same gap, has (+1/0) at 1.92 eV. That study's energy at a charge of 0 isn't plain r²SCAN's, whose self-interaction tends to spread a carrier. The trapped electron's energy is taken from its orbital, as calculated in the same structure without that carrier. Not all of that study's levels are settled.", "At a charge of +1, it has 5 P at 2.72 to 3.40 Å and 1 Sc at 3.35 Å, where Sr had 5 P at 2.93 to 3.49 Å and 1 Sc at 3.33 Å. At a charge of 0, with one unpaired electron and 73% of the atoms' spin on two Sc and one Tb, it has 5 P at 2.73 to 3.44 Å and 1 Sc at 3.40 Å, where Sr had 5 P at 2.93 to 3.49 Å and 1 Sc at 3.33 Å.", "With self-interaction taken out, the study in r²SCAN traps an electron 0.43 eV from the conduction-band bottom, at a charge of 0. Methods can differ by half an eV or more on such a carrier, even on one structure.", "The 4f electrons of Tb are held in the core, so any band edge, level or trapping that they would bring is left out. At a charge of −1 the extra electrons spread widely from each of the search's usual starting structures that settled in PBEsol, whose conduction band lies too low. So four distorted starting structures were relaxed again at a k-point where that band lies 0.10 eV higher. None gave a settled structure with those electrons localised in the gap. A DX centre isn't ruled out.", "The remaining notes are on the crystal's structure and ground state.", "The crystal lies 33 meV per atom above another structure of this formula, one built by analogy with a form of Sr₃InP₃, in space group Pnma."]}, "run_times": {"this_property": ["Our DFT code, r²SCAN single point (28 atoms, 18 k-points): 25 s on 4 vCPUs (Intel Xeon).", "Our DFT code, r²SCAN single point (28 atoms, 48 k-points): 15 s on 16 vCPUs (AMD EPYC).", "Our DFT code, r²SCAN single point with band energies, 4 runs (28 atoms): from 14 s (18 k-points, bands at 24 k-points) to 28 s (18 k-points, bands at 58 k-points) on 16 vCPUs, summing to 77 s.", "Our DFT code, HSE06 single point with band energies (28 atoms, 12 k-points, bands at 3 k-points): 4.4 min on 32 vCPUs (Intel Xeon).", "Our DFT code, r²SCAN DFPT Γ-point phonons, permittivity and Born charges with their ground state (28 atoms, 18 k-points, further k-points of its own for the field's response): 5.0 min on 16 vCPUs (Intel Xeon).", "pydefect, finite-size charge corrections, 20 runs: 2 to 4 s each on 4 vCPUs, summing to 50 s.", "Its runs, timed or not, include those on the perfect crystal, and the semilocal search for the defect's structures."]}}